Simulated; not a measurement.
{"formula": "Rb3VF6", "space_group": "C2/m", "property": "lattice thermal conductivity", "of": {"temperature_K": 300}, "method": {"name": "harmonic phonons by finite displacements in r²SCAN+U", "program": "Our DFT code for the forces and phonopy 4.13 for the interpolation, with our own scripts for the force constants and sums", "known_error": "In our tests of r²SCAN, 11 of 136 crystals with a measured structure had an imaginary mode, and in 7 crystals whose lowest mode was at 20i to 73i cm⁻¹, VASP's lay within 9 cm⁻¹ of it."}, "notes": ["Wavevectors q are in the reciprocal axes of the conventional cell.", "The remaining notes are on the crystal's structure and ground state.", "In our tests on five chlorides and bromides, the gap in r²SCAN with a U was up to 1.5 eV too narrow. We have tested no fluoride, whose gap may be several eV too narrow.", "r²SCAN+U can choose the wrong magnetic order, or give one to a crystal that really has none.", "With a U, an order of the d orbitals can distort a crystal far more than it really does."], "caution": "Some of these results are doubtful; see the notes after them.", "structure": {"cell": {"a": 10.83, "b": 6.266, "c": 6.544, "beta": 123.47}, "sites": [["Rb", "2a", 0, 0, 0], ["Rb", "4i", 0.2405, 0, 0.732], ["V", "2d", 0, 0.5, 0.5], ["F", "4i", 0.2973, 0, 0.2128], ["F", "8j", 0.0514, 0.2805, 0.3477]], "relaxed_in": "r²SCAN+U (U = 1 eV on V)", "starting_structure": "a calculated one from the Materials Cloud three-dimensional crystals database, as copied in the data set Massive Atomic Diversity"}, "values": {"conductivity_W_per_m_K": null}, "ground_state": {"method": "r²SCAN+U", "program": "our DFT code", "energy_above_hull_meV_per_atom": 0, "magnetic_order": "ferromagnetic", "kind_of_order_is_decided_in_this_method": false}, "notes_on_the_results": {"notes": ["No conductivity was calculated, since the Boltzmann equation needs every phonon to be real.", "There are imaginary modes at 3 of the 6 wavevectors that were calculated. The lowest calculated mode is 30i cm⁻¹ at q = (0, 0, 1/2). It has 63% of its kinetic energy on F and 37% on Rb. F moves furthest. So the crystal would distort at 0 K, unless zero-point motion prevents it. Heat can make such a structure stable, which harmonic phonons can't show.", "Its d or f orbitals are ordered, and how its modes split depends on which of their states the search found.", "The remaining notes are on the crystal's structure and ground state.", "The crystal's relaxation moved far from the starting structure.", "The crystal's relaxation began in space group Fm-3m with 10 atoms in the primitive cell, and didn't keep that symmetry.", "The magnetic order is undecided, since the lowest states are too close to rank with confidence."]}, "run_times": {"this_property": ["Our DFT code, r²SCAN+U single point (10 atoms, 128 k-points, spin-polarised): 25 s on 4 vCPUs (AMD EPYC).", "Our DFT code, r²SCAN+U single point, 84 runs (spin-polarised): from 19 s (10 atoms, 128 k-points) to 61 s (20 atoms, 64 k-points) on 16 vCPUs, summing to 55 min.", "Our DFT code, PBEsol+U single point, 5 runs (10 atoms, spin-polarised): from 5 s (3×3×3 k-mesh, light settings) to 19 s (192 k-points) on 4 vCPUs (AMD EPYC), summing to 47 s.", "Our DFT code, PBEsol+U search for the lowest filling of the orbitals, 2 runs (10 atoms, 16 k-points, spin-polarised, light settings): 4 to 33 s each on 4 vCPUs (AMD EPYC).", "Our DFT code, PBEsol+U relaxation (10 atoms, 48 k-points, spin-polarised, 5 steps): 13 s on 4 vCPUs (AMD EPYC).", "Our DFT code, PBEsol+U single point with band energies (10 atoms, 192 k-points, bands at 107 k-points, spin-polarised): 17 s on 16 vCPUs (AMD EPYC).", "Our DFT code, PBEsol+U single point with band energies (10 atoms, 192 k-points, bands at 10 k-points, spin-polarised): 18 s on 4 vCPUs (AMD EPYC).", "Our DFT code, PBEsol+U DFPT permittivity and Born charges with their ground state (10 atoms, 84 k-points, further k-points of its own for the field's response, spin-polarised): 48 s on 16 vCPUs (AMD EPYC).", "phonopy, phonon spectrum and thermal properties from given force constants (10 atoms): 4 s on 4 vCPUs (AMD EPYC).", "phonopy, phonon density of states from given force constants (10 atoms): 4 s on 4 vCPUs (AMD EPYC).", "Together these used 15 vCPU-hours."]}}